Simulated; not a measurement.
{"formula": "La2Rh5B4", "space_group": "Fmmm", "property": "surface energy and work function", "of": {"face": "(0 1 0)", "termination": "half a plane of La2Rh, with 2 B at 1.63 Å beneath it as cut"}, "method": {"name": "r²SCAN on a slab", "program": "dft", "known_error": "In our r²SCAN tests, work functions were 0.2 eV too low on average and up to 0.7 (37 faces of 16 crystals), and five elements' mean surface energies within 21% of measurement; compounds' are untested."}, "notes": ["The surface stress is rough: in our test on one face of a metal, it went from 0.8 to 1.9 N/m with the mesh and the thickness.", "The cut leaves half of one plane on each side, and a face that ends in a whole plane can have very different values.", "The cut breaks 32.0 La–Rh (3.11 to 3.29 Å), 19.2 La–B (3.05 to 3.21 Å), 6.4 La–La (3.23 to 3.67 Å), 6.4 Rh–B (2.19 Å) and 6.4 Rh–Rh (2.87 Å) bonds per nm², besides 6.4 La–B (3.39 Å) contacts, for the two new faces together.", "The slab is bare and stoichiometric. A learned potential (PET-OMat) chose its cut and starting positions, from which r²SCAN relaxed it. A reconstruction may have been missed, and no other thickness was tried."], "structure": {"cell": {"a": 5.52, "b": 10.048, "c": 11.31}, "sites": [["La", "8i", 0, 0, 0.3571], ["Rh", "4a", 0, 0, 0], ["Rh", "8e", 0.25, 0.25, 0], ["Rh", "8f", 0.25, 0.25, 0.25], ["B", "16m", 0, 0.1626, 0.1293]], "relaxed_in": "r²SCAN", "starting_structure": "a measured one from the Crystallography Open Database", "slab": {"atoms": 66, "thickness_A": 15.1, "surface_cell": {"a": 6.29, "b": 10.03, "gamma": 81.7}}}, "values": {"surface_energy_J_per_m2": 1.59, "work_function_eV": 2.71, "tensile_surface_stress_averaged_over_directions_N_per_m": 1.6, "outer_atoms_move_out_from_slab_middle_A": {"La": -0.29, "Rh": -0.16}}, "ground_state": {"method": "r²SCAN", "program": "dft", "energy_above_hull_meV_per_atom": 0, "magnetic_order": "none"}, "notes_on_the_results": {"notes": ["Another cut of this face gives 1.69 J/m², as the mean of its two sides."]}, "run_times": {"this_property": ["The learned potential PET-OMat, first guess at the structure, which DFT may not use (11 atoms): 11 s on 4 vCPUs (AMD EPYC).", "The learned potential PET-OMat, screening and relaxations of candidate slabs, 3 runs (at most 112 atoms): from 48 s (1 face) to 5.8 min (13 faces) on 16 vCPUs, summing to 8.0 min.", "r²SCAN relaxation in a fixed cell, 6 runs (cell with vacuum): from 21 s (22 atoms, 49 k-points, 5 steps) to 2.5 min (66 atoms, 24 k-points, 6 steps) on 16 vCPUs (AMD EPYC), summing to 8.3 min.", "r²SCAN single point, 11 runs: from 19 s (11 atoms, 1,200 k-points) to 2.8 min (66 atoms, 54 k-points, cell with vacuum) on 16 vCPUs (AMD EPYC), summing to 13 min.", "Together these used 7.7 vCPU-hours.", "These runs were for 6 cuts of its faces together."]}}